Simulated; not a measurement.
{"formula": "Cu2FeGeS4", "space_group": "Pmn2_1", "property": "refractive index and optical absorption", "method": {"name": "r²SCAN by independent particles, moved to HSE06's gap, without excitons, local fields, phonons or spin–orbit coupling", "program": "dft", "known_error": "We have no test on magnets, and in our tests on 54 other crystals with direct gaps over 1.2 eV, it missed the refractive index measured below the gap by 3% on average."}, "notes": ["HSE06 can open a false gap in a magnetic chalcogenide, pnictide or intermetallic compound of V, Cr, Fe, Co or Ni that is really a metal, or make a real gap far too wide: in one of our tests three times the measured one.", "The onsets share the error of HSE06's gap. In our tests on 44 magnetic insulators of 3d metals, HSE06 missed the measured gap, mostly an edge of absorption, by 0.7 eV on average, and was usually too wide.", "The remaining notes are on the crystal's structure and ground state.", "r²SCAN can choose the wrong magnetic order, or give one to a crystal that really has none."], "caution": "Some of these results are doubtful; see the notes after them.", "values": {"refractive_index_at_long_wavelengths": 2.8, "electronic_permittivity": 7.86, "refractive_index_at_589_nm": 3.58, "refractive_index_at_589_nm_by_polarisation": {"along a": 3.45, "along b": 3.84, "along c": 3.42}, "birefringence_at_long_wavelengths": 0.11, "birefringence_at_589_nm": 0.456, "abbe_number": null, "onset_of_direct_absorption_at_1_per_μm_eV": 2.08, "onset_above_band_gap_eV": 0.0, "onset_of_direct_absorption_at_10_per_μm_eV": 2.2, "direct_absorption_at_589_nm_per_μm": 4.4, "efficiency_of_an_ideal_solar_cell_0.5_μm_thick_by_direct_absorption_percent": 21.1}, "structure": {"cell": {"a": 7.473, "b": 6.416, "c": 6.164}, "sites": [["Cu", "4b", 0.2492, 0.1719, 0], ["Fe", "2a", 0, 0.3385, 0.4906], ["Ge", "2a", 0, 0.6688, 0.993], ["S", "2a", 0, 0.3386, 0.8689], ["S", "2a", 0, 0.6736, 0.3602], ["S", "4b", 0.2541, 0.1636, 0.37]], "relaxed_in": "r²SCAN", "starting_structure": "a calculated one from the Open Quantum Materials Database"}, "ground_state": {"method": "r²SCAN", "program": "dft", "energy_above_hull_meV_per_atom": 9, "magnetic_order": "antiferromagnetic"}, "notes_on_the_results": {"notes": ["Every transition is moved up by 1.19 eV, which makes the least direct gap 2.08 eV, as in HSE06. That is also its band gap.", "The transition across r²SCAN's least direct gap is weak: its Kane energy 2|p|²/m is 0.06 eV, as a mean over polarisations (0.03 along a, 0.17 along b and 0.00 along c). No transition at that point up to 3.0 eV higher has a mean Kane energy of 1 eV.", "The polarisations' onsets lie close together: their spread, from where one reaches 1 per μm to where all do, is 0.02 eV.", "Up to 9 eV, the mean ε₂, smoothed by 0.1 eV, has peaks of 7.3 at 2.9 eV, 6.4 at 3.6 eV, 7.6 at 6.0 eV and 7.6 at 7.3 eV.", "Light of 589 nm lies above the direct gap, so the index there is the real part of a complex one, which we haven't tested and which can change fast with the wavelength. The mean index rises by 0.2914 from 656 to 486 nm, for an Abbe number of 8.8, which doesn't count, since the crystal absorbs at or near those wavelengths.", "Sunlight (AM1.5G) offers 12.9 mA/cm² above the band gap of 2.08 eV, of which a film 500 nm thick on a mirror, with no reflection at its front, absorbs 12.9. With only the radiative loss of a perfect absorber with that gap, a film's efficiency would be 21.1%. That is as uncertain as the absorption near the edge.", "The shift exceeds the gap that it corrects, so the strength of the absorption near the edge is uncertain. Where that absorption is strong, the index is uncertain too, even at long wavelengths. In a magnet one shift for all transitions is crude, and those within an ion's own shell, which colour many such crystals, are missing.", "The order of its spins splits polarisations that the given structure makes alike, so the spread of the onsets is unsure, and the birefringence may owe something to that order.", "The remaining notes are on the crystal's structure and ground state.", "The crystal lies 9 meV per atom above another structure of this formula, a measured one (COD 9012061) in space group I-42m.", "Without a U, the gap in r²SCAN of a compound with moments on an open d shell can be several times too narrow."]}, "run_times": {"this_property": ["HSE06 single point with band energies (32 atoms, 16 k-points, bands at 5 k-points, spin-polarised): 2.5 min on 32 vCPUs (Intel Xeon).", "r²SCAN single point with independent-particle optics (32 atoms, 75 k-points, 320 bands, k·p interpolation between the k-points, spin-polarised): 5.7 min on 16 vCPUs (Intel Xeon).", "r²SCAN single point with independent-particle optics (32 atoms, 75 k-points, 1 k-point for the optics, 64 empty bands, spin-polarised): 2.5 min on 16 vCPUs (Intel Xeon).", "Together these used 3.5 vCPU-hours."]}}